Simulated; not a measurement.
{"material": "amorphous Hf₈₄Al₁₆ oxynitride with 42% N", "family": "amorphous high-κ oxides", "design": {"base": "Hf", "second": "Al", "second_percent": 16, "third": null, "third_percent": 0, "fourth": null, "fourth_percent": 0, "nitrogen": 42}, "nominal_atomic_percent": {"Al": 6.19, "Hf": 32.47, "N": 25.76, "O": 35.58}, "method": "One cell of this glass, which learned potentials quenched from the melt and DFT then relaxed. One cell's values scatter about the glass's. Springs kept the hot anions from pairing. So fast a quench leaves more disorder than a real glass has, and the composition may really crystallise or unmix. VASP then calculated the cells in r²SCAN+rVV10 at one k-point, without spin. A cell counts as relaxed if no force is over 0.15 eV/Å. A learned potential proposes how the ions follow a strain or a field, and directions in which it slides are pinned. That can leave one cell's modulus a fifth too high. The moduli are Voigt's averages, an upper bound. Neighbours are counted within 1.32 times the cation's usual distance to its three nearest anions, and their means are over the cations. The mean bond length averages each kind of bond's median. The formation energy is from the elements' crystals and molecules, whose runs had their own cutoff and k-meshes, with no correction. The electrons' responses are plain r²SCAN's. The spectrum is of independent electrons on a finer mesh, with the empty bands raised by HSE06's shift. Tauc's line is fitted where α is 30,000 to 200,000 per cm, and no gap is given where it ends well below the cells' lowest transitions. The index is at 633 nm, from ε∞ in a finite field, with that spectrum's dispersion.", "check_against_measurements": {"summary": "Against measurements on dense films and bulk glasses of oxides and oxynitrides, this method's mean error, and its root-mean-square error in a change, were: density 1% low and 5% (45 cases); Young's modulus 18% low and 21% (29 cases); index 1% high and 3% (34 cases); dielectric constant κ 3% low and 37% (76 cases); Tauc gap 13% low and 23% (31 cases, and 1 with no value). Over amorphous materials of all sorts, they were 1% high and 2% for 50 bond lengths, and 1% high and 13% for 53 coordination numbers. No formation energy or thermal conductivity was compared.", "properties": {"density": {"bar": "met", "least_change_taken_as_resolved": "12%"}, "Young's modulus": {"bar": "missed, with an error in a change of 21% (23% among films), against a bar of 11% and 64% for predicting no change", "least_change_taken_as_resolved": "26%"}, "refractive index": {"bar": "missed, with an error in a change of 4.1% among films, against a bar of 3.5% and 19% for predicting no change", "least_change_taken_as_resolved": "7%"}, "dielectric constant κ": {"bar": "missed, with an error in a change of 37% (45% among films), against a bar of 15% and 90% for predicting no change", "least_change_taken_as_resolved": "57%"}, "Tauc gap": {"bar": "missed, with an error in a change of 23%, against a bar of 9% and 39% for predicting no change", "least_change_taken_as_resolved": "26%"}, "mean bond length": {"bar": "missed, with an error in a change of 2.7% among films, against a bar of 2% and 22% for predicting no change", "least_change_taken_as_resolved": "4%"}, "mean coordination number": {"bar": "missed, with an error in a change of 13% (15% among films), against a bar of 10% and 69% for predicting no change", "least_change_taken_as_resolved": "17%"}}}, "atoms_in_the_cell": {"Al": 6, "Hf": 33, "N": 26, "O": 36}, "density_g_per_cm3": 8.899, "youngs_modulus_gpa": 160.897, "mean_coordination": 5.59, "mean_bond_length_angstrom": 2.081, "formation_energy_ev_per_atom": -2.757, "static_dielectric_constant": 18.828, "refractive_index": 2.305, "tauc_gap_ev": 3.502, "bulk_modulus_gpa": 137.334, "shear_modulus_gpa": 61.659, "electronic_dielectric_constant": 5.038, "hse06_gap_between_levels_at_gamma_ev": 3.599, "failures": [], "structure_from_the_learned_potential": {"cubic_cell_side_angstrom": 10.939, "positions_angstrom": {"Al": [[8.797, 6.639, 2.879], [4.562, 9.895, 5.982], [3.183, 3.824, 3.84], [4.2, 1.13, 4.585], [10.076, 10.124, 3.101], [5.929, 4.284, 2.331]], "Hf": [[8.14, 4.178, 5.262], [5.259, 4.384, 10.565], [1.2, 9.883, 5.378], [8.305, 2.767, 2.196], [8.197, 5.616, 0.147], [3.474, 5.829, 1.838], [2.858, 5.605, 8.649], [6.595, 9.618, 8.81], [6.471, 7.425, 5.408], [10.118, 6.809, 5.521], [0.721, 6.044, 10.748], [0.947, 2.762, 10.07], [4.034, 0.989, 8.952], [10.384, 1.656, 5.093], [3.341, 8.719, 8.866], [0.709, 7.666, 2.825], [6.879, 10.589, 3.539], [8.995, 9.714, 6.081], [0.784, 4.447, 6.933], [0.837, 0.196, 8.283], [9.437, 8.508, 0.298], [6.31, 1.451, 0.14], [1.238, 10.077, 0.239], [4.793, 3.795, 6.686], [7.243, 1.844, 7.563], [0.385, 8.027, 8.203], [3.094, 6.711, 5.721], [5.797, 7.84, 0.921], [3.743, 9.358, 3.244], [5.768, 6.642, 8.278], [1.908, 1.183, 2.58], [9.344, 0.636, 10.369], [0.2, 4.421, 2.563]], "N": [[10.461, 8.81, 4.664], [0.487, 0.356, 3.774], [10.575, 6.139, 3.628], [7.622, 1.562, 9.576], [6.796, 3.477, 0.856], [7.813, 7.319, 1.161], [2.595, 10.445, 9.74], [10.622, 0.034, 6.472], [9.763, 6.641, 10.24], [5.183, 1.914, 7.496], [8.012, 6.254, 4.542], [1.035, 4.597, 8.974], [2.853, 4.711, 6.648], [3.843, 7.153, 7.613], [5.347, 8.06, 9.828], [0.981, 6.616, 6.562], [10.545, 1.675, 9.153], [6.816, 8.051, 7.328], [1.456, 5.982, 1.804], [1.874, 7.312, 9.507], [3.128, 10.713, 5.142], [10.724, 9.786, 9.553], [1.72, 9.299, 7.371], [4.678, 8.364, 4.942], [5.581, 5.803, 1.274], [1.631, 3.117, 3.25]], "O": [[5.742, 9.435, 2.332], [7.6, 10.74, 7.324], [7.528, 9.088, 4.705], [7.104, 1.024, 2.008], [2.088, 9.88, 2.103], [8.953, 4.905, 1.929], [3.865, 7.802, 1.842], [4.67, 10.072, 7.745], [9.483, 2.012, 0.89], [6.899, 3.651, 3.648], [0.237, 4.106, 0.539], [9.545, 8.105, 7.124], [9.619, 3.209, 3.77], [5.411, 5.789, 6.084], [4.724, 4.673, 8.592], [3.322, 5.135, 10.756], [9.605, 8.364, 2.427], [0.563, 8.138, 0.766], [4.184, 2.844, 4.914], [2.234, 1.872, 8.676], [8.815, 0.173, 3.93], [5.703, 0.26, 5.021], [5.426, 10.853, 10.1], [4.22, 3.854, 2.358], [1.397, 1.265, 0.654], [4.634, 2.407, 10.388], [6.823, 5.422, 9.631], [2.163, 8.172, 4.214], [0.728, 2.666, 6.107], [3.932, 0.747, 2.861], [9.767, 4.876, 6.278], [8.024, 9.714, 10.292], [6.917, 3.851, 6.817], [10.135, 10.41, 1.192], [3.335, 5.596, 3.953], [8.568, 2.166, 5.971]]}}, "structure_relaxed_by_dft": {"cubic_cell_side_angstrom": 10.927, "positions_angstrom": {"Al": [[8.779, 6.629, 2.868], [4.561, 9.896, 5.97], [3.162, 3.817, 3.855], [4.207, 1.132, 4.564], [10.068, 10.123, 3.095], [5.899, 4.257, 2.337]], "Hf": [[8.138, 4.16, 5.252], [5.24, 4.368, 10.563], [1.219, 9.864, 5.367], [8.287, 2.756, 2.2], [8.225, 5.584, 0.13], [3.466, 5.823, 1.865], [2.859, 5.603, 8.648], [6.588, 9.636, 8.791], [6.465, 7.409, 5.406], [10.108, 6.795, 5.513], [0.731, 6.073, 10.744], [0.928, 2.781, 10.072], [4.032, 0.998, 8.951], [10.407, 1.676, 5.067], [3.357, 8.725, 8.863], [0.707, 7.692, 2.818], [6.887, 10.557, 3.54], [8.992, 9.728, 6.047], [0.791, 4.429, 6.94], [0.825, 0.242, 8.248], [9.402, 8.503, 0.304], [6.277, 1.416, 0.166], [1.231, 10.064, 0.23], [4.797, 3.792, 6.675], [7.255, 1.847, 7.55], [0.374, 8.049, 8.201], [3.084, 6.72, 5.723], [5.795, 7.818, 0.908], [3.753, 9.35, 3.218], [5.788, 6.62, 8.265], [1.91, 1.188, 2.573], [9.33, 0.638, 10.361], [0.185, 4.435, 2.554]], "N": [[10.467, 8.803, 4.629], [0.489, 0.362, 3.753], [10.559, 6.148, 3.61], [7.579, 1.517, 9.574], [6.768, 3.441, 0.861], [7.811, 7.28, 1.149], [2.582, 10.445, 9.727], [10.624, 0.033, 6.449], [9.756, 6.654, 10.207], [5.199, 1.901, 7.486], [8.014, 6.247, 4.543], [1.032, 4.607, 8.972], [2.856, 4.706, 6.64], [3.857, 7.137, 7.615], [5.358, 8.036, 9.8], [0.986, 6.613, 6.564], [10.517, 1.692, 9.137], [6.815, 8.054, 7.317], [1.45, 5.992, 1.813], [1.88, 7.33, 9.496], [3.131, 10.703, 5.115], [10.691, 9.808, 9.531], [1.731, 9.302, 7.366], [4.669, 8.355, 4.937], [5.559, 5.788, 1.301], [1.597, 3.108, 3.272]], "O": [[5.757, 9.406, 2.327], [7.607, 10.725, 7.302], [7.527, 9.058, 4.691], [7.114, 0.996, 2.01], [2.058, 9.853, 2.116], [8.943, 4.889, 1.93], [3.864, 7.8, 1.825], [4.668, 10.071, 7.734], [9.477, 2.042, 0.874], [6.886, 3.647, 3.65], [0.225, 4.13, 0.531], [9.543, 8.111, 7.085], [9.606, 3.215, 3.769], [5.431, 5.768, 6.088], [4.715, 4.655, 8.584], [3.313, 5.144, 10.747], [9.569, 8.361, 2.415], [0.544, 8.128, 0.755], [4.178, 2.838, 4.909], [2.224, 1.88, 8.692], [8.814, 0.172, 3.962], [5.699, 0.247, 5.002], [5.378, 10.807, 10.115], [4.188, 3.839, 2.36], [1.383, 1.264, 0.647], [4.618, 2.395, 10.39], [6.815, 5.404, 9.643], [2.171, 8.166, 4.211], [0.753, 2.622, 6.16], [3.933, 0.728, 2.838], [9.78, 4.855, 6.247], [7.996, 9.699, 10.287], [6.928, 3.838, 6.831], [10.107, 10.408, 1.192], [3.323, 5.587, 3.966], [8.575, 2.156, 5.947]]}}, "run_times": ["melt and quench on the learned potential PET-MAD-S 1.6 (with VASP's single points, to correct its pressure), 6 runs (98 to 101 atoms): 7,174 to 9,548 s each on 4 vCPUs (AMD EPYC).", "r²SCAN+rVV10 relaxation in VASP, 6 runs (98 to 101 atoms): 460 to 732 s each on 16 vCPUs (AMD EPYC, Intel Xeon).", "r²SCAN response to a field in VASP, 4 runs (98 to 101 atoms): 688 to 2,565 s each on 16 vCPUs (AMD EPYC, Intel Xeon).", "r²SCAN+rVV10 force constants in VASP, 4 runs (98 to 101 atoms): 487 to 987 s each on 16 vCPUs (AMD EPYC, Intel Xeon).", "r²SCAN+rVV10 elastic constants in VASP, 6 runs (98 to 101 atoms): 671 to 1,650 s each on 16 vCPUs (AMD EPYC, Intel Xeon).", "HSE06 levels in VASP, 4 runs (98 to 101 atoms): 124 to 354 s each on 16 vCPUs (AMD EPYC, Intel Xeon).", "r²SCAN optical spectrum in VASP, 4 runs (98 to 101 atoms): 292 to 603 s each on 16 vCPUs (AMD EPYC, Intel Xeon)."]}